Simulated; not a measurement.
{"formula": "CrO(PO4)", "space_group": "P-1", "property": "band gap", "method": {"name": "HSE06, without phonons or spin–orbit coupling", "program": "dft", "known_error": "In our tests on 44 magnetic insulators of 3d metals, HSE06 missed the measured gap, mostly an edge of absorption, by 0.7 eV on average, and was usually too wide."}, "notes": ["The least direct gap is taken within one spin.", "HSE06's band edges were sought on its k-mesh, at points where the ground state's bands lie at or near their edges, and where its own levels pointed to a narrower gap. So a place that symmetry doesn't fix is usually taken from those bands, and is only rough.", "HSE06 can hold up moments and open a false gap in a compound that is really a metal, as many with one d electron or a mixed valence are.", "Coordinates of k are in the reciprocal axes of the conventional cell.", "The remaining notes are on the crystal's structure and ground state.", "r²SCAN+U+rVV10 can choose the wrong magnetic order, or give one to a crystal that really has none."], "caution": "The crystal's structure or ground state is in some doubt; see the notes after the results.", "structure": {"cell": {"a": 5.147, "b": 8.042, "c": 8.753, "alpha": 106.23, "beta": 98.92, "gamma": 90.89}, "sites": [["Cr", "2i", 0.183, 0.2833, 0.4454], ["Cr", "2i", 0.2799, 0.7774, 0.0733], ["P", "2i", 0.1951, -0.0043, 0.8056], ["P", "2i", 0.2719, 0.4226, 0.1533], ["O", "2i", 0.0155, 0.6288, 0.9155], ["O", "2i", 0.0274, 0.8846, 0.2032], ["O", "2i", 0.1202, 0.821, 0.6629], ["O", "2i", 0.1411, 0.4161, 0.6071], ["O", "2i", 0.2325, 0.9469, 0.9636], ["O", "2i", 0.3322, 0.382, 0.3206], ["O", "2i", 0.32, 0.6205, 0.1944], ["O", "2i", 0.37, 0.1476, 0.4864], ["O", "2i", 0.452, 0.0666, 0.7774], ["O", "2i", 0.4589, 0.3264, 0.0487]], "relaxed_in": "r²SCAN+U+rVV10 (U = 1 eV on Cr)", "starting_structure": "a calculated one from the Alexandria database"}, "values": {"band_gap_eV": 1.8, "gap_type": "indirect", "valence_top_at": "zone-boundary point k = (0.5, 0, 0)", "conduction_bottom_at": "Γ", "least_direct_gap_eV": 1.93, "least_direct_gap_at": "near k = (0.27, −0.07, 0.02)", "sizes_of_the_largest_moments_within_atomic_spheres_μB": {"Cr": 1.71}}, "ground_state": {"method": "r²SCAN+U+rVV10", "program": "dft", "energy_above_hull_meV_per_atom": 86, "band_gap_eV": 0.13, "magnetic_order": "ferromagnetic", "kind_of_order_is_decided_in_this_method": false}, "notes_on_the_results": {"notes": ["Both edges belong to the majority spin.", "The remaining notes are on the crystal's structure and ground state.", "The crystal's relaxation moved far from the starting structure.", "Another structure of this formula, one from the Materials Project in space group P4/n, lies 49 meV per atom below the crystal.", "The magnetic order is undecided, since the lowest states are too close to rank with confidence."]}, "run_times": {"this_property": ["HSE06 single point with band energies, 4 runs (28 atoms, 24 k-points, spin-polarised): from 81 s to 5.1 min (both of those: bands at 15 k-points) on 16 vCPUs, summing to 12 min."]}}